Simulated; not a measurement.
{"fragment": "CH2CHO", "formula": "C2H3O", "face": "Mo(321)", "about": "Part of a network of reactions for the thermal atomic layer deposition of Mo on itself. The slab was cut from the crystal at rev-vdW-DF2's lattice (a = 3.149 Å), and is 8.2 Å thick, with its lowest 45% of atoms held. It has narrow (110) terraces, between close-packed steps. In rev-vdW-DF2's tests of this slab with Cl, CO and an adatom, a finer k-mesh than the energies' moved an energy of adsorption by up to 0.02 eV (0.9%), a wider cell (where the site was the same) by 0.010 eV (0.5%), and more held layers by 0.007 eV (0.4%), where the percentages are of those energies' mean size.", "method": "Plane-wave PAW DFT. rev-vdW-DF2 made the structures and vibrations, from starts that learned potentials proposed, and r²SCAN+rVV10, optB88-vdW and RPBE are single points on those structures. optB88-vdW is close kin to rev-vdW-DF2, so their agreement shows little, and RPBE has no dispersion, so it binds large fragments too weakly. A star marks what is adsorbed. Each fragment is alone in its cell on a clean face, where a film that grows is crowded and rough. Energies are electronic, with no zero-point energy unless they say so. The slab is Mo66, with its lowest 30 atoms held, in a cell of 1.11 nm² by 25 Å, with a dipole correction. Its k-mesh is 2×2 shifted for structures and 3×3 for energies, which are extrapolated from a Gaussian smearing of 0.2 eV. Each energy had a search for lower electronic states. rev-vdW-DF2's also tested for a magnet, and the other methods have spin only where it found one. Free molecules and solids were relaxed in rev-vdW-DF2 too, in cells and meshes of their own, and each method has one cutoff for them and the slab. Atoms count as bonded within 1.22 times the sum of their covalent radii plus 0.1 Å, and hollows of different stacking aren't told apart. Wavenumbers are with the slab held still, so by the reduced mass the stretch of a bond to one of its atoms is too low, by up to about half where that atom is much the lighter.", "search": "The learned potential PET-MAD relaxed 112 starts, which were made by docking it at random sites. It then tried 64 changes to the lowest. Another learned potential relaxed 144 more starts. DFT relaxed 5 of the proposed structures.", "known_errors": ["Against 9 binding energies of H, O and small molecules on Ru, Rh and Ir, derived from measurements, the mean absolute error was 0.33 eV (29% of the mean size) in rev-vdW-DF2, 0.49 (43%) in r²SCAN+rVV10, 0.33 (29%) in optB88-vdW and 0.29 (25%) in RPBE. In rev-vdW-DF2, all of them were too strong. RPBE's error is mostly that of NH₃ and two alkanes, which it binds too weakly or not at all. In rev-vdW-DF2, 7 differences between them of over 0.2 eV (0.61 on average) were 25% off, and 100% had the right sign. So rev-vdW-DF2 missed our pass mark (0.2 eV and 25%, with differences under 50% off and 85% right in sign). Trends between faces are barely tested. No measured case had a halogen, a precursor or a large ligand, or was on Mo or a compound.", "A random 75 early fragments were searched again, about three times as hard and from another seed. In rev-vdW-DF2 that found a state over 0.1 eV lower (3% of a mean formation energy) in 6 of them, by at most 0.8 eV. The larger ones among them had had about 50 to 65 starts on PET-MAD, where later ones have 112."], "formation_energy_eV": {"reaction": "2 CH4(g) + H2O(g) → CH2CHO* + 3.5 H2(g)", "rev-vdW-DF2": 0.36, "r²SCAN+rVV10": 0.43, "optB88-vdW": 0.37, "RPBE": 1.51, "range": "1.15 eV, 172% of their mean size (0.07 eV without RPBE)", "signs": "agree"}, "in_rev-vdW-DF2": {"bonded": "C to 2 Mo (×2); O to 2 Mo", "bonds_to_the_slab_Å": {"C1–Mo(s)": [2.27, 2.46], "C4–Mo(s)": [2.41, 2.46], "O6–Mo(s)": [2.12, 2.17]}, "own_bonds_Å": {"C1–H2": 1.1, "C1–H3": 1.13, "C1–C4": 1.46, "C4–H5": 1.1, "C4–O6": 1.4}, "bader_charge_e": -1.08, "bader_charges_e": {"C1": -0.36, "H2": 0.04, "H3": -0.0, "C4": 0.27, "H5": 0.05, "O6": -1.09}, "work_function_eV": {"clean": 4.45, "with_it": 4.32}, "d_band_centre_of_the_bonded_atoms_when_clean_eV": -0.18, "largest_move_of_a_slab_atom_Å": 0.12, "wavenumbers_cm-1": "159 203 246 300 400 459 498 597 761 897 974 1061 1111 1302 1321 2603 3007 3021", "poses_and_their_eV_above_it_on_the_structures_mesh": [["C to 2 Mo (×2); O to 2 Mo", 0.0], ["C to 3 Mo; H to 1 Mo; C to 1 Mo; O to 2 Mo", 0.14], ["C to 3 Mo; H to 1 Mo; C to 2 Mo; O to 2 Mo", 0.17], ["C to 1 Mo (×2); O to 2 Mo", 0.26], ["C to 3 Mo; H to 1 Mo; C to 2 Mo; O to 2 Mo", 0.42]], "structure_Å": "C1 0.00 0.00 1.22; H2 -0.84 -0.58 1.62; H3 0.98 -0.51 1.49; C4 -0.04 1.41 1.59; H5 -0.79 1.75 2.31; O6 1.15 2.15 1.64; Mo(s) -0.65 1.00 -0.70; Mo(s) 1.31 -0.89 -0.67; Mo(s) 0.31 3.36 0.12; Mo(s) 2.41 1.47 0.02"}, "run_times": ["a search for a fragment's poses with the learned potential PET-MAD (72 atoms): 515 s on 16 vCPUs (Intel Xeon).", "relaxations with a learned potential, and not DFT (72 atoms): 16 s on one shared H100.", "rev-vdW-DF2 relaxation of a slab, 6 runs (66 to 72 atoms): 29 to 386 s each on 16 vCPUs (AMD EPYC, Intel Xeon).", "rev-vdW-DF2 single point on a slab, with a search for lower electronic states, 3 runs (66 to 72 atoms): 16 to 300 s each on 16 vCPUs (AMD EPYC).", "r²SCAN+rVV10 single point on a slab, with a search for lower electronic states, 2 runs (66 to 72 atoms): 117 to 330 s each on 16 vCPUs (AMD EPYC, Intel Xeon).", "optB88-vdW single point on a slab, with a search for lower electronic states, 2 runs (66 to 72 atoms): 36 to 67 s each on 16 vCPUs (AMD EPYC).", "RPBE single point on a slab, with a search for lower electronic states, 2 runs (66 to 72 atoms): 34 to 99 s each on 16 vCPUs (AMD EPYC, Intel Xeon).", "rev-vdW-DF2 force constants of an adsorbate by finite differences in the DFT code (72 atoms): 1,735 s on 16 vCPUs (Intel Xeon)."]}